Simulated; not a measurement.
{"formula": "Zr4AuC2Sb", "space_group": "P-6m2", "property": "orbital make-up of the electronic states", "method": {"name": "r²SCAN, with Löwdin's projections of the states", "program": "our DFT code", "known_error": "In our tests on 61 crystals, our DFT code and VASP agreed within 0.05 eV on a centre and 1 point on a share nine times in ten, but another choice of orbitals often changes a share by 10 to 60% of itself, and typically moves a centre by 0.1 eV, or by 0.3 for an early metal's d and 0.7 for a metal's p."}, "notes": ["Our DFT code projects the states on free atoms' orbitals, made orthogonal by Löwdin's method, and our own script averages over energy, so counts and shares are approximate.", "A shell's centre is the mean energy of the middle 80% of its filled states, over all its element's atoms, and its marks are the means around their 10% and 90% points. Its count includes its share of the bonds, so a formally empty shell has one too.", "Energies are from the Fermi level, and states are counted down to −12 eV, or −17 for Zr 4d, C 2p, Sb 5s and Sb 5p. A shell may have gaps between its marks, so its centre is a mean and needn't be a level. Weight in a distant band can pull a mark far out, and the centre too.", "Densities of states are of both spins, and are converged to about 5%, except beside narrow peaks and in dips. Those at the Fermi level are averaged over about 0.1 eV, so beside a steep edge they take in its tail.", "The rest of the states lies in shells that aren't named, such as most elements' outer s, or in no orbital, as between the atoms. Most metals' empty p shells aren't projected on, so their neighbours' counts and shares take in part of that weight.", "These states are calculated without spin–orbit coupling, which would split Au 5d and Sb 5p."], "values": {"filled_shells": {"Zr 4d": {"electrons_per_atom": 3.0, "centre_eV": -2.81, "lower_mark_eV": null, "upper_mark_eV": -0.4}, "Au 5d": {"electrons_per_atom": 9.6, "centre_eV": -4.85, "lower_mark_eV": -5.6, "upper_mark_eV": -3.5}, "C 2p": {"electrons_per_atom": 3.3, "centre_eV": -3.31, "lower_mark_eV": -4.7, "upper_mark_eV": -2.6}, "Sb 5s": {"electrons_per_atom": 1.6, "centre_eV": -10.09, "lower_mark_eV": -11.9, "upper_mark_eV": -6.2}, "Sb 5p": {"electrons_per_atom": 3.5, "centre_eV": -3.66, "lower_mark_eV": null, "upper_mark_eV": -1.2}}, "states_at_the_fermi_level_per_eV_per_atom": 0.64, "mean_states_per_eV_per_atom_in_ranges_from_the_fermi_level": {"−1.5 to 0 eV": 0.42, "−0.3 to 0 eV": 0.55, "0 to 0.3 eV": 0.63, "0 to 1.5 eV": 0.48}, "shares_at_the_fermi_level_percent": {"Zr 4d": 66, "Sb 5p": 7, "C 2p": 6, "Au 5d": 2, "the rest": 18}, "states_at_the_fermi_level_per_eV_per_atom_of_its_element": {"Zr 4d": 0.84, "Au 5d": 0.11, "C 2p": 0.15, "Sb 5s": 0.008, "Sb 5p": 0.37}}, "structure": {"cell": {"a": 3.388, "c": 14.075}, "sites": [["Zr", "2g", 0, 0, 0.3356], ["Zr", "2h", "1/3", "2/3", 0.1568], ["Au", "1a", 0, 0, 0], ["C", "2i", "2/3", "1/3", 0.2471], ["Sb", "1d", "1/3", "2/3", 0.5]], "relaxed_in": "r²SCAN", "starting_structure": "a calculated one from the Open Quantum Materials Database"}, "ground_state": {"method": "r²SCAN", "program": "our DFT code", "energy_above_hull_meV_per_atom": 64, "magnetic_order": "none"}, "notes_on_the_results": {"notes": ["Part of Zr 4d lies far down, among the s bands, which pull its lower mark down to −7.6 eV, so that isn't given as a value.", "Part of Sb 5p lies far down, among the s bands, which pull its lower mark down to −6.4 eV, so that isn't given as a value.", "Within 1.5 eV of the Fermi level the density of states, per eV and atom and averaged over about 0.1 eV, is highest (0.66) at the upper end of that range. Within 1.5 eV of the Fermi level it is lowest (0.28) at −1.40 eV."]}, "run_times": {"this_property": ["Our DFT code, r²SCAN single point with density of states (8 atoms, 432 k-points, 2,420-point k-mesh for the density of states): 72 s on 4 vCPUs (Intel Xeon)."]}}